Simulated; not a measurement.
{"formula": "Ga2S3", "space_group": "Cm", "property": "phonon spectrum", "method": {"name": "harmonic phonons by finite displacements in r²SCAN+rVV10", "program": "The DFT code for the forces and phonopy 4.13 for the interpolation, with our own scripts for the force constants and sums", "known_error": "In our tests of r²SCAN on insulators without moments, the highest optical frequency at Γ, without any longitudinal shift, was typically 1.3% from the measured one (91 crystals) and the entropy at 298 K 1.2% (62), with nine in ten within about 6 and 4%, but one soft polar mode was 30% too low."}, "notes": ["The force constants are from frozen waves at 6 distinct wavevectors, on a superlattice that is at least 7 Å across.", "The LO–TO splitting is from Born charges and ε∞ found by perturbation theory with r²SCAN.", "The optical frequencies at Γ are without the shift of the longitudinal modes.", "The sums over the modes are given whether or not the crystal survives to each temperature, and leave out anharmonicity and thermal expansion.", "An instability between the calculated wavevectors could be missed, as could a weak one to a uniform strain.", "The Debye temperature is that of a Debye spectrum with the same mean frequency, and can lie far from the usual one, which rests on the sound waves.", "The dispersion's lines are in the reciprocal axes of the conventional cell, and run from Γ up to the wave that doubles the primitive cell. A point with * is interpolated, which is least sure for the lowest branches, and can make a real mode imaginary. At ζ = 0 the longitudinal modes have their shift for that direction. On a superlattice under 10 Å across, a low mode with * can be off by half or more, as one was in our test of HfVGe. Here the interpolation may well make the lowest modes too soft.", "Wavevectors q are in the reciprocal axes of the conventional cell.", "The remaining notes are on the crystal's structure and ground state.", "The gap in r²SCAN+rVV10 is typically 20 to 30% too narrow, by our tests."], "caution": "Some of these results are doubtful; see the notes after them.", "values": {"has_imaginary_modes": false, "highest_frequency_cm-1": 438, "optical_frequencies_at_gamma_cm-1": [63, 66, 84, 84, 91, 92, 101, 109, 148, 152, 158, 252, 262, 266, 276, 293, 308, 313, 321, 333, 348, 354, 365, 378, 408, 416, 430], "highest_longitudinal_frequency_at_gamma_cm-1": 438, "frequencies_at_zone_boundary_cm-1": {"q = (1, 0, 1/2)": [28, 47, 56, 60, 70, 72, 72, 87, 91, 103, 107, 127, 144, 182, 249, 262, 268, 293, 294, 298, 310, 323, 340, 345, 368, 372, 383, 410, 420, 435], "q = (0, 0, 1/2)": [31, 31, 58, 65, 68, 72, 82, 88, 91, 100, 117, 124, 140, 175, 250, 262, 271, 276, 293, 310, 313, 321, 331, 349, 368, 376, 386, 406, 431, 437], "q = (1, 0, 0)": [34, 47, 59, 63, 66, 71, 76, 85, 101, 103, 105, 119, 149, 176, 249, 262, 266, 294, 297, 301, 310, 323, 335, 350, 369, 374, 383, 405, 427, 432], "q = (1/2, 1/2, 1/2)": [73, 85, 93, 96, 101, 111, 120, 136, 146, 150, 157, 165, 171, 174, 266, 270, 278, 290, 316, 318, 333, 344, 346, 349, 354, 359, 375, 392, 404, 409], "q = (1/2, 1/2, 0)": [79, 85, 92, 94, 102, 117, 124, 131, 137, 149, 157, 164, 173, 176, 267, 271, 278, 289, 316, 318, 332, 346, 349, 350, 352, 359, 375, 392, 404, 409]}, "dispersion_cm-1": {"(ζ, 0, 0)": {"ζ = 0": [0, 0, 0, 63, 66, 84, 86, 92, 92, 101, 110, 148, 155, 158, 253, 262, 266, 278, 293, 309, 313, 321, 340, 352, 363, 377, 378, 408, 423, 437], "ζ = 1/2*": [15, 30, 35, 60, 68, 79, 83, 87, 96, 102, 109, 132, 152, 170, 251, 262, 265, 286, 294, 307, 311, 322, 338, 352, 365, 375, 381, 407, 425, 435], "ζ = 1": [34, 47, 59, 63, 66, 71, 76, 85, 101, 103, 105, 119, 149, 176, 249, 262, 266, 294, 297, 301, 310, 323, 335, 350, 369, 374, 383, 405, 427, 432]}, "(0, ζ, 0)": {"ζ = 0": [0, 0, 0, 63, 67, 84, 90, 91, 97, 101, 109, 148, 152, 158, 252, 266, 270, 276, 308, 309, 320, 333, 348, 354, 360, 365, 378, 408, 416, 430], "ζ = 1/2*": [78, 85, 89, 97, 102, 116, 126, 132, 136, 148, 157, 164, 173, 177, 267, 270, 277, 289, 316, 318, 332, 345, 349, 350, 352, 360, 375, 392, 404, 409], "ζ = 1": [34, 47, 59, 63, 66, 71, 76, 85, 101, 103, 105, 119, 149, 176, 249, 262, 266, 294, 297, 301, 310, 323, 335, 350, 369, 374, 383, 405, 427, 432]}, "(0, 0, ζ)": {"ζ = 0": [0, 0, 0, 63, 66, 84, 85, 92, 92, 101, 110, 148, 153, 158, 252, 262, 268, 276, 293, 310, 313, 321, 333, 348, 363, 376, 389, 408, 430, 437], "ζ = 1/4*": [20, 20, 42, 61, 67, 82, 83, 88, 91, 100, 112, 137, 144, 170, 251, 262, 269, 276, 293, 310, 313, 321, 332, 348, 365, 376, 387, 407, 431, 437], "ζ = 1/2": [31, 31, 58, 65, 68, 72, 82, 88, 91, 100, 117, 124, 140, 175, 250, 262, 271, 276, 293, 310, 313, 321, 331, 349, 368, 376, 386, 406, 431, 437]}}, "density_of_states": {"bin_width_cm-1": 25, "percent_of_modes": [0, 3, 6, 10, 10, 9, 7, 1, 0, 1, 7, 6, 7, 11, 9, 4, 7, 1]}, "mean_frequency_cm-1": 231, "mean_frequency_by_element_cm-1": {"Ga": 182, "S": 264}, "debye_temperature_of_the_mean_frequency_K": 443, "widest_gap_cm-1": 64, "branch_groups": [{"branches": 14, "range_cm-1": [0, 182], "kinetic_energy_percent": {"Ga": 58, "S": 42}}, {"branches": 16, "range_cm-1": [246, 438], "kinetic_energy_percent": {"S": 76, "Ga": 24}}], "zero_point_energy_meV_per_atom": 43.0, "vibrational_free_energy_meV_per_atom": {"50 K": 42, "100 K": 39, "200 K": 24, "298 K": -1, "600 K": -118, "1000 K": -332}, "vibrational_entropy_J_per_K_mol_atoms": {"50 K": 3.2, "100 K": 9.2, "200 K": 20.2, "298 K": 28.5, "600 K": 44.8, "1000 K": 57.3}, "isochoric_heat_capacity_J_per_K_mol_atoms": {"50 K": 5.7, "100 K": 12.0, "200 K": 19.3, "298 K": 22.0, "600 K": 24.2, "1000 K": 24.7}, "isochoric_specific_heat_at_298_K_J_per_g_K": 0.468, "mean_on_site_force_constant_N_per_m": {"Ga": 190, "S": 156}, "rms_displacement_along_one_axis_at_298_K_Å": null, "rms_displacement_along_one_axis_at_0_K_Å": null, "rms_displacement_by_axis_at_298_K_Å": null}, "measured": ["Measured on Ga2S3 (monoclinic ordered metal-deficient zinc blende, Cc): heat capacity 112.6 J/(mol K) (powder, 298 K, Tian-Calvet and relaxation calorimetry).", "Measured on Ga2S3 (Cc): heat capacity 24.999 cal/(mol K), or 20.919 J/(K·mol of atoms) (298 K).", "Measured on Ga2S3 (Cc): heat capacity 25 cal/(mol K), or 20.9 J/(K·mol of atoms) (298 K).", "Measured on Ga2S3 (Cc): highest zone-centre phonon 411 cm⁻¹ (powder, infrared spectroscopy).", "Measured on Ga2S3 (Cc): highest zone-centre phonon 407 cm⁻¹ (powder, Raman scattering).", "Measured on Ga2S3 (Cc): standard entropy 142 J/(mol K), or 28.4 J/(K·mol of atoms).", "Measured on Ga2S3 (Cc): standard entropy 33.4 cal/(mol K) (298 K).", "Measured on Ga2S3 (monoclinic ordered metal-deficient zinc blende, Cc): standard entropy 142.8 J/(mol K) (powder, 298 K, integration of measured heat capacity).", "Measured on Ga2S3 (γ, F-43m): zone-centre LO phonon 10.8 THz (298 K, infrared reflectivity)."], "structure": {"cell": {"a": 15.758, "b": 3.666, "c": 8.907, "beta": 114.42}, "sites": [["Ga", "2a", 0, 0, 0], ["Ga", "2a", 0.0603, 0, 0.418], ["Ga", "2a", 0.296, 0, 0.6751], ["Ga", "2a", 0.6419, 0, 0.8133], ["S", "2a", 0.1999, 0, 0.4146], ["S", "2a", 0.2399, 0, 0.8783], ["S", "2a", 0.5289, 0, 0.5553], ["S", "2a", 0.5967, 0, 0.0264], ["S", "2a", 0.8942, 0, 0.7275], ["S", "2a", 0.9368, 0, 0.1767]], "relaxed_in": "r²SCAN+rVV10", "starting_structure": "a calculated one from the Alexandria database"}, "ground_state": {"method": "r²SCAN+rVV10", "program": "dft", "energy_above_hull_meV_per_atom": 21, "magnetic_order": "none"}, "notes_on_the_results": {"notes": ["No mode is imaginary at the wavevectors that were calculated. Between them the interpolation dips to 10i cm⁻¹ in a few modes, which is probably its own error. Calculated directly at q = (1/4, 0, 0), where it gave 7i, the lowest mode is 12 cm⁻¹.", "The zone's boundary is listed only where a wave doubles the cell. The softest mode there has 60% of its kinetic energy on Ga and 40% on S.", "The displacements are unsettled and may be far off, and the sums at 50 to 200 K are less sure than the rest, since they rest on the longest waves, which the interpolation makes too soft.", "The remaining notes are on the crystal's structure and ground state.", "The crystal lies 21 meV per atom above another structure of this formula, a measured one (COD 8101056) in space group Cc."]}, "run_times": {"this_property": ["r²SCAN+rVV10 single point, 189 runs: from 5 s (10 atoms, 112 k-points) to 1.8 min (80 atoms, 28 k-points) on 16 vCPUs (AMD EPYC), summing to 68 min.", "r²SCAN DFPT permittivity and Born charges with their ground state (10 atoms, 81 k-points, further k-points of its own for the field's response): 31 s on 16 vCPUs (AMD EPYC).", "phonopy, phonon spectrum and thermal properties from given force constants (10 atoms): 4 s on 4 vCPUs (AMD EPYC).", "phonopy, phonon density of states from given force constants (10 atoms): 2 s on 4 vCPUs (AMD EPYC).", "phonopy, phonon dispersion from given force constants (10 atoms): 2 s on 4 vCPUs (AMD EPYC).", "Together these used 18 vCPU-hours."]}}